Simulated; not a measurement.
{"formula": "Mg2In2SeS4", "space_group": "P-3m1", "property": "large polarons", "method": {"name": "r²SCAN+rVV10, by Fröhlich's model and Feynman's solution of it, from the band masses, the Born charges and the vibrations at Γ, with the response to a field in r²SCAN", "program": "dft", "known_error": "In our tests on six simple semiconductors and halides, the electrons' coupling lay within 20% of the value that follows from measurements in five (listed by Devreese, arXiv:cond-mat/0004497) and was half of it in CuCl (whose measured phonon we took from memory), and holes, edges of d or f bands and compounds of Pb, Bi or Po weren't tested."}, "notes": ["Spin–orbit coupling is left out. Where an edge is made of the levels of In or Se, other than s levels, it can change that carrier's mass severalfold, and the other values change with the mass.", "Masses are in electron masses, at the polar phonons' energy from each band edge, and α is the Fröhlich coupling. The model leaves out short-range forces, which can trap a carrier whatever its α."], "caution": "Some of these results are doubtful; see the notes after them.", "structure": {"cell": {"a": 3.889, "c": 15.75}, "sites": [["Mg", "2d", "1/3", "2/3", 0.1013], ["In", "2d", "1/3", "2/3", 0.6676], ["Se", "1a", 0, 0, 0], ["S", "2d", "1/3", "2/3", 0.4038], ["S", "2d", "1/3", "2/3", 0.8187]], "relaxed_in": "r²SCAN+rVV10", "starting_structure": "a calculated one, made by putting other elements into a structure from the Materials Project or the Crystallography Open Database and relaxing it with the learned potential PET-OMat"}, "values": {"electron_frohlich_coupling": 0.877, "electron_polaron_binding_meV": 27, "electron_polaron_mass_m_e": 0.24, "hole_frohlich_coupling": null, "hole_polaron_binding_meV": null, "hole_polaron_mass_m_e": null, "mean_longitudinal_polar_phonon_meV": 30}, "ground_state": {"method": "r²SCAN+rVV10", "program": "dft", "energy_above_hull_meV_per_atom": 55, "magnetic_order": "none"}, "notes_on_the_results": {"notes": ["ε∞ is 5.53 and ε₀ is 10.9, and 1/ε∞ − 1/ε₀, as a mean over directions, is 0.0876. The longitudinal polar modes that screen most lie between 5 and 49 meV. One mean stands for them only roughly.", "Electrons, at Γ: the conductivity mass is 0.20, and α uses ⟨√m⟩² = 0.20. Summed over the polar modes, α is 0.88, and with a mean phonon of 31 meV the length √(ħ/2mω) is 25.0 Å. The polaron is bound by 27.0 meV, and its mass is 0.24.", "Holes, at Γ: by our interpolation, one of their bands is flat, or curves the other way, in some direction, so no mass is given, and the model isn't applied.", "Each band within 0.12 eV of an edge is calculated out to 0.4 Å⁻¹ from it, and interpolated smoothly between the calculated directions. The conductivity mass is from the carriers' mean squared speed in those bands, by Boltzmann's weights. Their kT is set to two fifths of the phonons' energy, so that a parabolic band's current would be carried at that energy.", "For the coupling and the range of masses, a band is taken as a parabola in each direction, which understates α and the polaron's mass where it flattens further out. Where it doesn't reach the phonons' energy, the parabola is fitted where it comes nearest to that, and is rough. In the coupling, a split-off band counts by its Boltzmann factor at 300 K, or is left out if it's over 0.04 eV away and flat in some direction. A polaron's mass is the conductivity mass times the factor that Feynman's whole solution gives for the ellipsoid that best fits its band.", "With so narrow a calculated gap, ε∞ and a light band's mass can be far off, and the polarons' values with them.", "The remaining notes are on the crystal's structure and ground state.", "At its size, the gap in r²SCAN+rVV10 is typically 20 to 40% too narrow, by our tests, and can be under half the real one."]}, "run_times": {"this_property": ["r²SCAN+rVV10 finite-difference Γ-point phonons with their ground state (9 atoms, 144 k-points): 49 s on 16 vCPUs (Intel Xeon).", "r²SCAN DFPT permittivity and Born charges with their ground state (9 atoms, 144 k-points, 432-point k-mesh for the density and further k-points of its own for the field's response): 45 s on 16 vCPUs (AMD EPYC).", "r²SCAN+rVV10 single point with band energies (9 atoms, 144 k-points, bands at 56 k-points): 16 s on 4 vCPUs (Intel Xeon).", "r²SCAN+rVV10 single point with band energies (9 atoms, 144 k-points, bands at 169 k-points): 29 s on 4 vCPUs (Intel Xeon).", "Together these used 28 vCPU-minutes."]}}